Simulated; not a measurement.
{"formula": "La2Al2Ge3", "space_group": "C2/m", "property": "Bader charges", "method": {"name": "r²SCAN, with Bader's analysis of the density", "program": "our DFT code", "known_error": "In our tests on over 100 crystals, our DFT code's and VASP's mean charges of an element differed by 0.01 e in the median, and by about 0.3 e at most, in perchlorates, where our DFT code's match a calculation with all the electrons."}, "notes": ["Sites are numbered by element in the order of the structure's list, and are given only where an element's atoms differ by 0.05 e or more.", "A Bader charge is not an oxidation state: in a salt it's usually smaller, and in an alloy it also counts how the atoms share the space.", "Our own script averages the atoms' charges, and gives any maximum of the density on a bond between two like atoms of a non-metal or metalloid to those atoms.", "Electrons between the atoms, as in an electride, count as an atom's unless the density has a maximum there."], "structure": {"cell": {"a": 16.098, "b": 4.298, "c": 12.003, "beta": 126.36}, "sites": [["La", "4i", 0.1023, 0, 0.447], ["La", "4i", 0.2324, 0, 0.8387], ["Al", "4i", 0.0887, 0, 0.1522], ["Al", "4i", 0.4536, 0, 0.1863], ["Ge", "4i", 0.1076, 0, 0.9564], ["Ge", "4i", 0.3459, 0, 0.7001], ["Ge", "4i", 0.4215, 0, 0.3738]], "relaxed_in": "r²SCAN", "starting_structure": "a calculated one from the Alexandria database"}, "values": {"mean_charges_e": {"La": 1.45, "Al": 1.53, "Ge": -1.98}, "charges_of_unlike_sites_e": {"La1": 1.48, "La2": 1.41, "Al1": 1.61, "Al2": 1.46, "Ge1": -2.35, "Ge2": -2.07, "Ge3": -1.53}, "mean_basin_volumes_Å3": {"La": 23.6, "Al": 10.5, "Ge": 32.9}}, "ground_state": {"method": "r²SCAN", "program": "our DFT code", "energy_above_hull_meV_per_atom": 17, "magnetic_order": "none"}, "run_times": {"this_property": ["Our DFT code, r²SCAN single point with Bader charges (14 atoms, 300 k-points): 25 s on 16 vCPUs (AMD EPYC)."]}}